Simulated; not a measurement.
{"formula": "C10H14", "space_group": "P2_1/c", "property": "lattice thermal conductivity", "of": {"temperature_K": 300}, "method": {"name": "the phonons' Boltzmann equation by relaxation times, with three-phonon and isotope scattering, and wave-like tunnelling between branches, on forces from r²SCAN+rVV10", "program": "The DFT code and phono3py 4.13, with our own scripts for the force constants", "known_error": "In our tests near 300 K, some in PBEsol, crystals that were too anharmonic for this method or had imaginary modes came out at 0.3 to 4 times the measured value."}, "notes": ["Hydrogen's zero-point motion is large, and its effect on the force constants is left out. An element's sites are numbered in the order in which the structure lists them.", "Wavevectors q are in the reciprocal axes of the conventional cell.", "The remaining notes are on the crystal's structure and ground state.", "In a crystal of molecules, the gap in r²SCAN+rVV10 was typically 35 to 45% narrower than by G₀W₀ in our tests."], "caution": "Some of these results are doubtful; see the notes after them.", "structure": {"cell": {"a": 8.532, "b": 5.988, "c": 8.374, "beta": 110.53}, "sites": [["C", "4e", -0.0049, 0.1985, 0.4138], ["C", "4e", 0.134, 0.5445, 0.1537], ["C", "4e", 0.127, 0.1542, 0.5644], ["C", "4e", 0.2742, 0.592, 0.3189], ["C", "4e", 0.3903, 0.7216, 0.8032], ["H", "4e", -0.0074, 0.1457, 0.8468], ["H", "4e", 0.221, 0.6399, 0.4156], ["H", "4e", 0.2258, 0.2768, 0.6141], ["H", "4e", 0.3462, 0.0609, 0.8642], ["H", "4e", 0.3212, 0.5653, 0.7659], ["H", "4e", 0.445, 0.7373, 0.2068], ["H", "4e", 0.4924, 0.6924, 0.9239]], "relaxed_in": "r²SCAN+rVV10", "starting_structure": "a measured one from the Crystallography Open Database"}, "values": {"conductivity_W_per_m_K": null}, "ground_state": {"method": "r²SCAN+rVV10", "program": "dft", "energy_above_hull_meV_per_atom": 83, "magnetic_order": "none"}, "notes_on_the_results": {"notes": ["The conductivity isn't settled, since the fitted force constants give imaginary phonons, among them one of 27i cm⁻¹ at q = (1/4, 0, 1/4) (in the Brillouin zone of P2_1/c), with 60% of its kinetic energy on C (29% on C5 and 13% on C4) and 40% on H (12% on H5 and 12% on H6), so the crystal may be unstable at 0 K in this method, though the error from the fit or the k-points can be as large in a soft mode.", "With the imaginary modes simply left out, phono3py gives 6.2 W/(m K) at 300 K, as a mean over directions, with principal values from 4.3 to 8.1. That is by relaxation times and tunnelling, and without four-phonon scattering. It may be far off, and counts as no value. In our test in DFT, five real crystals with modes of up to 110i cm⁻¹ came out at 0.3 to 1.9 times their measured conductivities.", "Its harmonic spectrum, by frozen waves, leaves it unsettled whether any mode is imaginary. The lowest came out at 47i cm⁻¹ at q = (1/2, 0, 0).", "The remaining notes are on the crystal's structure and ground state.", "Its volume ends 11% smaller and its cell's c ends 7% shorter than in the measured structure from which it began. The calculation leaves out thermal and zero-point expansion."]}, "run_times": {"this_property": ["Drawing of randomly displaced supercells: 10 s on 4 vCPUs (AMD EPYC).", "r²SCAN+rVV10 single point, 74 runs: from 8 s (192 atoms, 4 k-points) to 51 s (144 atoms, 18 k-points) on 16 vCPUs (Intel Xeon), summing to 23 min.", "r²SCAN DFPT permittivity and Born charges with their ground state (48 atoms, 24 k-points, further k-points of its own for the field's response): 29 s on 16 vCPUs (Intel Xeon).", "phono3py, harmonic phonons, after a fit of force constants to given forces (48 atoms, 125 q-points): 13 min on 16 vCPUs (AMD EPYC).", "phono3py, phonon Boltzmann transport by relaxation times with three-phonon scattering, after a fit of force constants to given forces (48 atoms, 125 q-points): 28 min on 16 vCPUs (AMD EPYC).", "Together these used 17 vCPU-hours."]}}